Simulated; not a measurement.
{"formula": "Ta2MnRu3", "space_group": "P4/mmm", "property": "relaxed structure and formation energy", "method": {"name": "r²SCAN", "program": "dft", "known_error": "On magnetic metals in our tests, it missed measured formation enthalpies by 0.08 eV per atom and volumes by 2% on average. Its competing phases and elements may have used any of our builds. Put on one zero, their energies agreed within 0.13 meV per atom in nine of ten, but about one magnetic run in fifty ended in another state."}, "notes": ["A learned potential took the relaxation's first steps, and DFT finished it. No distortion of lower symmetry was looked for, except any that an order of spins or orbitals brings, so the crystal may be unstable against one.", "The values with spin–orbit coupling rest on a further run, with no atom moved and the spins started along c. All the others leave it out.", "The hull is built from a list of measured and predicted phases of these elements, in the same method. Most of those were relaxed by a learned potential and then loosely by DFT, which in a few left the potential's cell as it was.", "In our tests the cohesive energies of 22 transition metals missed by 0.4 eV per atom on average, and a compound carries its elements' errors in proportion.", "The states at the Fermi level are averaged over about 0.1 eV.", "A label such as Ru1 counts that element's sites, in the structure's order.", "The formation energy is relative to bcc Ta, antiferromagnetic δ-Mn (lower in r²SCAN than its usual form) and hcp Ru.", "Our list of phases has no other structure of this formula, so none was compared.", "r²SCAN can give a metal moments that are too large, or that the real one lacks, and can choose the wrong order."], "caution": "Some of these results are doubtful; see the notes after them.", "structure": {"cell": {"a": 3.154, "c": 9.21}, "sites": [["Ta", "2g", 0, 0, 0.3221], ["Mn", "1a", 0, 0, 0], ["Ru", "1d", 0.5, 0.5, 0.5], ["Ru", "2h", 0.5, 0.5, 0.1695]], "relaxed_in": "r²SCAN", "before_relaxation": {"source": "a calculated one from the Alexandria database", "space_group": "P4/mmm", "cell": {"a": 3.174, "c": 9.196}, "sites": [["Ta", "2g", 0, 0, 0.3212], ["Mn", "1a", 0, 0, 0], ["Ru", "1d", 0.5, 0.5, 0.5], ["Ru", "2h", 0.5, 0.5, 0.1651]]}}, "values": {"formation_energy_eV_per_atom": -0.429, "energy_above_hull_meV_per_atom": 0, "cohesive_energy_eV_per_atom": 6.77, "band_gap_eV": 0.0, "states_at_fermi_level_per_eV_per_atom": 0.31, "unenhanced_sommerfeld_coefficient_mJ_per_K2_per_mol_of_atoms": 0.72, "density_g_per_cm3": 13.05, "volume_Å3_per_atom": 15.27, "magnetic_order": "antiferromagnetic", "kind_of_order_is_decided_in_this_method": false, "net_moment_μB_per_formula_unit": 0.0, "formation_energy_with_spin_orbit_eV_per_atom": -0.435, "band_gap_with_spin_orbit_eV": 0.0, "states_at_fermi_level_with_spin_orbit_per_eV_per_atom": 0.3, "dimensions_of_bonding": 3, "is_polar": false, "nearest_neighbours_Å": {"Ta–Ru": 2.64, "Mn–Ru": 2.72}, "neighbours": {"Ta": "8 Ru (4 at 2.64 and 4 at 2.77 Å), 1 Mn at 2.97 Å and 5 Ta (4 at 3.15 and 1 at 3.28 Å)", "Mn": "8 Ru at 2.72 Å, 2 Ta at 2.97 Å and 4 Mn at 3.15 Å", "Ru1": "8 Ta at 2.77 Å and 6 Ru (2 at 3.04 and 4 at 3.15 Å)", "Ru2": "4 Ta at 2.64 Å, 4 Mn at 2.72 Å and 6 Ru (1 at 3.04, 1 at 3.12 and 4 at 3.15 Å)"}, "lowest_mixture_of_other_formulas": [{"formula": "Ta3MnRu4", "space_group": "Pmmm", "share_of_atoms": 0.667, "formation_energy_eV_per_atom": -0.423, "structure_is_from": "Alexandria"}, {"formula": "TaMnRu2", "space_group": "Fm-3m", "share_of_atoms": 0.333, "formation_energy_eV_per_atom": -0.396, "structure_is_from": "the Materials Project"}], "energy_above_that_mixture_meV_per_atom": -15}, "notes_on_the_results": {"notes": ["The relaxed crystal is itself among the listed phases, one from Alexandria.", "The magnetic order is undecided, since the lowest states are too close to rank with confidence."]}, "run_times": {"relaxation_and_ground_state": ["The learned potential PET-OMat, first guess at the structure, which DFT may not use (6 atoms): 9 s on 4 vCPUs (AMD EPYC).", "r²SCAN single point, 13 runs (spin-polarised): from 10 s (6 atoms, 100 k-points) to 23 s (12 atoms, 324 k-points, light settings) on 4 vCPUs (AMD EPYC), summing to 3.1 min.", "r²SCAN single point, 6 runs (spin-polarised): from 12 s (12 atoms, 400 k-points, light settings) to 37 s (24 atoms, 256 k-points, light settings) on 16 vCPUs (AMD EPYC), summing to 1.9 min.", "r²SCAN relaxation (6 atoms, 392 k-points, spin-polarised, 6 steps): 9 s on 16 vCPUs (AMD EPYC).", "r²SCAN single point with band energies (12 atoms, 484 k-points, bands at 151 k-points, spin-polarised): 20 s on 16 vCPUs (AMD EPYC).", "r²SCAN single point with density of states (12 atoms, 98 k-points, 784-point k-mesh for the density of states, spin-polarised): 18 s on 16 vCPUs (AMD EPYC).", "r²SCAN+SOC single point with density of states (12 atoms, 98 k-points, 784-point k-mesh for the density of states): 36 s on 16 vCPUs (AMD EPYC).", "Together these used 66 vCPU-minutes."]}}